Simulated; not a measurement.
{"formula": "SiC", "space_group": "P6_3mc", "property": "point defect", "of": {"defect": "Mo on Si's site", "site": ["Si", "2a", 0, 0, 0]}, "method": {"name": "HSE06 supercell at one k-point, with the atoms relaxed from where r²SCAN left them after a search in PBEsol, and corrected for its size, with r²SCAN's changes of energy in a larger supercell of 184 atoms", "program": "VASP 6.6.1, with our DFT code for the band gap and the permittivities, and pydefect 0.10.1 for the correction", "known_error": "This sort of defect wasn't checked systematically, but donors' levels deeper than 0.1 eV were 0.3 eV from measured ones on average, and anion vacancies' 0.5 eV; those tests had no larger supercell and no relaxation in the hybrid. This method failed a later check on impurities of many sorts, though it would have passed without the cases in Ge. It missed 11 of 52 measured levels, and we allowed at most a fifth. With each missed one put at a band edge, it was off by 17% of the gap on average, and a guess of mid-gap by 24%. That leaves out 54 more, which it hadn't settled or hadn't been run for. Of the 33 in hosts other than Ge it missed 2, and was off by 9%, against that guess's 24%."}, "notes": ["Where Mo has a partly filled d or f shell, its levels are less sure, since its starting structures and spins are r²SCAN's, and a hybrid too can misplace such a shell.", "Each charge's spin was chosen in PBEsol, at a k-point that splits degenerate levels, so a higher one may be the true one. Only the nearest neighbours are listed, so longer bonds may be left out. An element's sites are numbered in the order in which the structure lists them.", "The remaining notes are on the crystal's structure and ground state.", "A crystal with this formula and space group has been made, but this one began from another, predicted structure, and needn't have the same arrangement of atoms.", "The gap in r²SCAN is typically 20 to 30% too narrow, by our tests."], "caution": "Some of these results are doubtful; see the notes after them.", "structure": {"cell": {"a": 3.078, "c": 10.076}, "sites": [["Si", "2a", 0, 0, 0], ["Si", "2b", "1/3", "2/3", 0.2501], ["C", "2a", 0, 0, 0.1874], ["C", "2b", "1/3", "2/3", 0.4381]], "relaxed_in": "r²SCAN", "starting_structure": "a calculated one from the Alexandria database"}, "values": {"host_band_gap_eV": 3.14, "stable_charges": [2, 1, 0], "transition_levels": [{"charges": "+2/+1", "above_valence_band_eV": 0.57, "below_conduction_band_eV": 2.58}, {"charges": "+1/0", "above_valence_band_eV": 1.2, "below_conduction_band_eV": 1.94}], "capture_of_a_carrier": {"charge_before": 1, "captures": "electron", "zero_phonon_line_eV": 1.94, "relaxation_energy_eV": 0.34, "mean_phonon_energy_meV": 95, "huang_rhys_factor": 3.6, "classical_barrier_to_nonradiative_capture_eV": 1.86, "emission_peak_if_radiative_eV": 1.6, "emission_width_at_300_K_eV": 0.44}}, "ground_state": {"method": "r²SCAN", "program": "our DFT code", "energy_above_hull_meV_per_atom": 0, "magnetic_order": "none"}, "notes_on_the_results": {"notes": ["Charges from +2 to −4 were calculated, in a supercell of 96 atoms whose images lie 10.1 Å apart. There, at one mean-value k-point, away from Γ, VASP relaxed 55 defect structures with PBEsol, and then, with r²SCAN, the best at each charge that the defect held. A relaxation stops, often at its first step in the second functional, once it is predicted to gain under 4 meV more in the first or 8 meV in the second, and that gain is counted. One that runs out of steps may have up to 50 meV left. The size correction (after Kumagai and Oba) uses a static permittivity of 9.8 to 10.4 by axis. Each of two sites of Si had its own search through the charges. The numbers here are for the site Si1, on which the defect costs least in r²SCAN, to within 0.05 eV, at a charge of 0.", "VASP then relaxed the perfect cell and seven of the defect's structures in HSE06, on the same lattice. The perfect cell's atoms hardly moved. The valence-band top is the perfect cell's highest level, moved by r²SCAN's step from its k-point to the true top, and the gap of 3.1 eV is HSE06's by our DFT code.", "With r²SCAN, VASP also relaxed the states that are stable or nearly so in a larger supercell, of 184 atoms whose images lie 13.0 Å apart, and corrected them likewise. That changed their energies by −0.07 eV at +2, −0.05 eV at +1, −0.05 eV at 0 and −0.07 eV at −1. HSE06 wasn't run in that cell, and its energies at those charges are given the same changes.", "As the Fermi level rises through the gap, the defect's charge goes from +2 to +1, then 0. (+2/+1) lies 0.57 eV above the valence-band top and 2.58 eV below the conduction-band bottom. (+1/0) lies 1.20 eV above the valence-band top and 1.94 eV below the conduction-band bottom. No negative state was found to be stable in the gap (though −1 misses by under 0.01 eV).", "Counting from the valence-band top, the study from r²SCAN's energies, in the same gap, has (+2/+1) at 0.81 eV; (+1/0) at 1.37 eV.", "At a charge of +2, it has 4 C at 1.94 Å, where Si had 4 C at 1.88 Å. At a charge of +1, with one unpaired electron and 84% of the atoms' spin on one Mo, it has 4 C at 1.97 to 2.01 Å, where Si had 4 C at 1.88 Å. At a charge of 0, with two unpaired electrons and 86% of the atoms' spin on one Mo, it has 4 C at 2.02 to 2.07 Å, where Si had 4 C at 1.88 Å.", "The defect's own relaxation in HSE06 gained 0.01 eV at +2, 0.01 eV at +1, 0.01 eV at 0, 0.01 eV at −1, 0.01 eV at −2, 0.01 eV at −3 and 0.01 eV at −4.", "At a charge of +1 the defect can capture an electron from the conduction-band bottom, which frees 1.94 eV. The atoms then move, by 0.7 amu^½ Å in mass-weighted distance, and give 0.34 eV to phonons, so the emission peaks at 1.60 eV. Of that relaxation, 0.10 eV is the correction for the cell's size, mostly for the ions' polarisation beyond it. The motion and its forces are only those within the cell. By the forces that set off that motion, the phonons' mean energy is 95 meV, and so the Huang–Rhys factor is 3.6. That makes the band 0.43 eV wide at half its height in the cold, and 0.44 eV at 300 K. The two states' parabolas cross 1.9 eV up, which is the classical barrier to capture without light. Any error in HSE06's gap passes into these energies. Stiff modes rule the phonons' mean energy, so the Huang–Rhys factor is a lower bound. In our one test, HSE06 put the emission of C in GaN 0.6 eV too low.", "The levels on the other site are only for information, and are from r²SCAN's energies in the first supercell, counted from HSE06's valence-band top. On Si2 it costs 0.05 eV more in mid-gap, and has (+2/+1) at 0.83 eV; (+1/0) at 1.37 eV.", "HSE06 often makes so wide a gap too narrow, by a few tenths of an eV or, in the widest, by over 2 eV, so levels may lie further from one edge or both than is given, and one just inside the true gap may be missed.", "The remaining notes are on the crystal's structure and ground state.", "Another structure of this formula is level with the crystal within the error of its estimate. The estimate rests on a stored DFT result in VASP's r²SCAN, shifted by a fit to the scale of our DFT code's r²SCAN. Only the shift depends on a structure that a learned potential relaxed."]}, "run_times": {"this_property": ["Our DFT code, r²SCAN single point (8 atoms, 192 k-points): 10 s on 4 vCPUs (Intel Xeon).", "Our DFT code, HSE06 single point with band energies (8 atoms, 192 k-points, bands at 2 k-points): 10 s on 16 vCPUs (Intel Xeon).", "Our DFT code, r²SCAN single point with band energies (8 atoms, 300 k-points, bands at 4 k-points): 7 s on 4 vCPUs (Intel Xeon).", "Our DFT code, r²SCAN DFPT Γ-point phonons, permittivity and Born charges with their ground state (8 atoms, 192 k-points, 192-point k-mesh for the density and further k-points of its own for the field's response): 13 s on 16 vCPUs (Intel Xeon).", "pydefect, finite-size charge corrections, 65 runs: 1 to 3 s each on 4 vCPUs (AMD EPYC), summing to 2.4 min.", "Its runs, timed or not, include those on the perfect crystal, and the semilocal search for the defect's structures."]}}